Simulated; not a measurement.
{"formula": "MnGa2O4", "space_group": "Fd-3m", "property": "lattice thermal conductivity", "of": {"temperature_K": 600}, "method": {"name": "the phonons' Boltzmann equation with three-phonon, four-phonon and isotope scattering but none by spins, and wave-like tunnelling between branches, on forces from r²SCAN+U", "program": "The DFT code, phono3py 4.13 and FourPhonon 1.3, with our own scripts for the force constants", "known_error": "In our test of r²SCAN near 300 K on 7 crystals with such strongly damped phonons, it was typically a factor of 1.4 from the measured value, and mostly too low. None of those was a metal or a magnet, or held hydrogen."}, "notes": ["The crystal is taken as perfectly ordered, and any mixing of its elements on one kind of site, as in a solid solution, would usually lower the conductivity, and greatly if their masses differ widely.", "The conductivity is a mean over directions, for the perfect lattice as it is at 0 K, whether or not that survives to this temperature.", "The force constants were fitted to the forces in 44 randomly displaced supercells, with Born charges found by perturbation theory with PBEsol+U, on the crystal as relaxed in that, with a U of 3.9 eV on Mn.", "The forces are those of the antiferromagnetic state that was calculated, at 0 K. Heat that the spins carry is left out, and so is their scattering of phonons. That scattering would lower the lattice's part, above all where the spins are disordered. In our test at 300 K, MnF₂, MnO and MnTe, and NiO and Fe₂O₃ with a U, came out at 0.7 to 1.4 times their measured conductivities, but Cr₂O₃ at 3.4 times.", "The strongest bonds set the cubic forces' share, which says little of a loosely held atom.", "The carriers' medians are weighted by the heat that each mode carries, and that of the free path needn't be the product of the other two. These medians follow whichever modes still carry the heat, so more scattering can raise them.", "Branches are counted from the lowest at each wavevector.", "The phonons' mesh has 729 wavevectors, and a listed mode's share of the heat is that of all its equivalent wavevectors together. The modes nearest Γ also stand for the longer waves that the mesh misses, so their shares, and those of the lowest frequencies, depend on the mesh.", "Tunnelling between branches is in the conductivity, and is left out of the shares of the heat and of the medians.", "The grains' walls are taken to scatter every phonon.", "The heat capacity and the diffusivity too are the vibrations' alone.", "Wavevectors q are in the reciprocal axes of the conventional cell.", "The remaining notes are on the crystal's structure and ground state.", "In our tests on oxides of divalent Mn or Ni, the gap in r²SCAN with a U was mostly too narrow, by up to 1.8 eV.", "r²SCAN+U can choose the wrong magnetic order, or give one to a crystal that really has none."], "caution": "Some of these results are doubtful; see the notes after them.", "structure": {"origin_choice": 2, "cell": {"a": 8.454}, "sites": [["Mn", "8a", 0.125, 0.125, 0.125], ["Ga", "16d", 0.5, 0.5, 0.5], ["O", "32e", 0.2642, 0.2642, 0.2642]], "relaxed_in": "r²SCAN+U (U = 1.7 eV on Mn)", "starting_structure": "a calculated one from the Open Quantum Materials Database"}, "values": {"conductivity_W_per_m_K": 7.4, "isotopically_pure_conductivity_W_per_m_K": 7.4, "conductivity_in_100_nm_grains_W_per_m_K": 4.8, "frequency_below_which_heat_is_carried_in_100_nm_grains_cm-1": {"50%": 87, "90%": 263}, "percent_of_heat_by_the_lowest_three_branches_in_100_nm_grains": 76, "lattice_thermal_diffusivity_mm2_per_s": 2.1, "isochoric_heat_capacity_MJ_per_m3_K": 3.57, "heat_carriers": {"median_free_path_nm": 44, "median_speed_km_per_s": 3.6, "median_lifetime_ps": 10.0, "percent_of_heat_capacity_that_carries_half_the_heat": 0.47}, "frequency_below_which_heat_is_carried_cm-1": {"50%": 65, "90%": 215}, "percent_of_heat_by_frequency_cm-1": {"0 to 50": 20, "50 to 100": 57, "100 to 150": 10, "150 to 200": 3, "200 to 250": 4, "250 to 300": 3, "over 300": 4}, "percent_of_heat_by_branch": {"1": 24, "2": 33, "3": 28, "4": 0, "5": 1, "6": 2, "7 to 42": 12}, "modes_that_carry_the_most_heat": [{"branch": 3, "at": "q = (1/9, 1/9, 1/9)", "equivalent_wavevectors": 8, "frequency_cm-1": 56, "speed_km_per_s": 7.3, "lifetime_ps": 30, "percent_of_heat": 12.9}, {"branch": 3, "at": "q = (1/3, 1/9, 1/9)", "equivalent_wavevectors": 24, "frequency_cm-1": 99, "speed_km_per_s": 6.3, "lifetime_ps": 6.9, "percent_of_heat": 4.7}, {"branch": 2, "at": "q = (2/9, 0, 0)", "equivalent_wavevectors": 6, "frequency_cm-1": 35, "speed_km_per_s": 3.9, "lifetime_ps": 50, "percent_of_heat": 4.4}, {"branch": 1, "at": "q = (2/9, 0, 0)", "equivalent_wavevectors": 6, "frequency_cm-1": 35, "speed_km_per_s": 3.9, "lifetime_ps": 50, "percent_of_heat": 4.4}, {"branch": 1, "at": "q = (1/9, 1/9, 1/9)", "equivalent_wavevectors": 8, "frequency_cm-1": 24, "speed_km_per_s": 3.2, "lifetime_ps": 49, "percent_of_heat": 4.0}, {"branch": 2, "at": "q = (1/9, 1/9, 1/9)", "equivalent_wavevectors": 8, "frequency_cm-1": 24, "speed_km_per_s": 3.2, "lifetime_ps": 49, "percent_of_heat": 4.0}, {"branch": 2, "at": "q = (2/9, 2/9, 0)", "equivalent_wavevectors": 12, "frequency_cm-1": 50, "speed_km_per_s": 4.0, "lifetime_ps": 25, "percent_of_heat": 3.9}, {"branch": 2, "at": "q = (1/3, 1/9, 1/9)", "equivalent_wavevectors": 24, "frequency_cm-1": 54, "speed_km_per_s": 3.5, "lifetime_ps": 18, "percent_of_heat": 3.8}], "heat_capacity_weighted_anharmonic_linewidth_percent_of_frequency": 4.2, "cubic_forces_at_classical_thermal_displacements_percent_of_harmonic": 21, "four_phonon_percent_of_heat_carrying_phonons_scattering": 7, "tunnelling_percent_of_conductivity": 10}, "ground_state": {"method": "r²SCAN+U", "program": "dft", "energy_above_hull_meV_per_atom": 0, "magnetic_order": "antiferromagnetic"}, "notes_on_the_results": {"notes": ["The conductivity would be 7% higher without four-phonon scattering, and unchanged in the relaxation-time approximation.", "Our own correction for the longest sound waves, which phono3py's mesh samples poorly, gives 15% of the conductivity.", "Tunnelling isn't calculated again for the mean values without four-phonon scattering, with one isotope of each element and in grains, but is held at 0.70 W/(m K).", "By the fitted force constants, the lowest optical mode at Γ is 138 cm⁻¹, with 94% of its kinetic energy on Ga; and the lowest mode of the waves that double the cell, at L, is 82 cm⁻¹, moving the atoms mostly across the wavevector, with 60% of its kinetic energy on Ga, 21% on O and 18% on Mn.", "At 600 K its phonons are strongly damped. Heat then also shifts their frequencies, which is left out, and can change the value by a third or more.", "A separate calculation of its harmonic spectrum, by frozen waves, found no imaginary mode at its own wavevectors."]}, "run_times": {"this_property": ["Drawing of randomly displaced supercells: 1 s on 4 vCPUs (AMD EPYC).", "r²SCAN+U single point, 48 runs (spin-polarised): from 8 s (42 atoms, 2×2×2 k-mesh) to 26 s (70 atoms, 2×2×2 k-mesh) on 16 vCPUs, summing to 12 min.", "PBEsol+U single point, 2 runs (14 atoms, spin-polarised): 11 s (4×4×4 k-mesh) and 13 s (7×7×7 k-mesh) on 4 vCPUs (AMD EPYC).", "PBEsol+U relaxation (14 atoms, 4×4×4 k-mesh, spin-polarised, 5 steps): 14 s on 4 vCPUs (AMD EPYC).", "PBEsol+U single point with band energies, 2 runs (14 atoms, 7×7×7 k-mesh, spin-polarised): 14 s (bands at 9 k-points) and 19 s (bands at 33 k-points) on 4 vCPUs (AMD EPYC).", "PBEsol+U DFPT permittivity and Born charges with their ground state (14 atoms, 5×5×5 k-mesh, 6×6×6 k-mesh for the field's response in a reduced basis, spin-polarised): 82 s on 16 vCPUs (AMD EPYC).", "phono3py and FourPhonon, phonon Boltzmann transport with three-phonon scattering and randomly sampled four-phonon processes, after a fit of force constants to given forces (14 atoms, 729 three-phonon q-points): 99 s on 16 vCPUs (AMD EPYC).", "Together these used 4.1 vCPU-hours."]}}